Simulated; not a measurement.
{"formula": "AgPtO2", "space_group": "P2/m", "property": "point defect", "of": {"defect": "Pt vacancy", "site": ["Pt", "1d", 0.5, 0, 0]}, "method": {"name": "r²SCAN supercell at one k-point, searched from several starting structures in PBEsol, corrected for its size, and set against HSE06's band edges", "program": "VASP 6.6.1, with our DFT code for the band edges and the permittivity, and pydefect 0.10.1 for the correction"}, "notes": ["This method has missed carriers that trap themselves on low-spin Co in its oxides, so it may miss one on Pt here, and a level near a band edge may in truth be deeper.", "Two or more of the vacancy's holes can bond the anions around it in many ways, and the search began from few of those. In our tests on cations' vacancies a wider one lowered some states by over 1 eV, and changed the stable charges of 25 of 38, mostly by adding a positive one low in the gap. So at the charges that hold that many holes the energy may be too high, and a stable charge or a level may be missing or wrong. Whether a charge more positive than −1 is stable isn't known, since that turns on an energy that this method can't give.", "Only the nearest neighbours are listed, so longer bonds may be left out.", "The remaining notes are on the crystal's structure and ground state.", "r²SCAN puts Cu's and Ag's filled d levels too high, so such a compound's gap is typically 0.8 to 1.5 eV too narrow, and can close."], "caution": "Some of these results are doubtful; see the notes after them.", "structure": {"cell": {"a": 6.244, "b": 3.091, "c": 6.358, "beta": 117.71}, "sites": [["Ag", "1a", 0, 0, 0], ["Ag", "1c", 0, 0, 0.5], ["Pt", "1d", 0.5, 0, 0], ["Pt", "1h", 0.5, 0.5, 0.5], ["O", "2m", 0.2666, 0, 0.3667], ["O", "2n", 0.4119, 0.5, 0.769]], "relaxed_in": "r²SCAN", "starting_structure": "a calculated one from the Materials Project"}, "values": {"host_band_gap_eV": 1.66, "stable_charges": [-1, -2], "further_charges_may_be_stable": true, "transition_levels": [{"charges": "-1/-2", "above_valence_band_eV": null, "below_conduction_band_eV": null}], "formation_energy_with_fermi_level_at_valence_band_top_eV": {"-1": null, "-2": 3.25}, "formation_energy_with_fermi_level_in_mid_gap_eV": 1.59, "growth_for_these_energies": {"chemical_potentials_from_elements_at_0_K_eV": {"Pt": -0.21}, "in_equilibrium_with": ["the phases into which the crystal would decompose, in its place", "elemental Ag", "solid AgPt₃O₆ from Alexandria", "solid PtAg₇ from Alexandria"]}}, "ground_state": {"method": "r²SCAN", "program": "our DFT code", "energy_above_hull_meV_per_atom": 23, "magnetic_order": "none"}, "notes_on_the_results": {"notes": ["Charges from +2 to −2 were calculated, in a supercell of 72 atoms whose images lie 10.8 Å apart. There, at one mean-value k-point, away from Γ, VASP relaxed 16 defect structures with PBEsol, and then, with r²SCAN, the best at each charge that the defect held. A relaxation stops, often at its first step in the second functional, once it is predicted to gain under 4 meV more in the first or 8 meV in the second, and that gain is counted. One that runs out of steps may have up to 50 meV left. The size correction (after Kumagai and Oba) uses a static permittivity of 12.5 to 16.0 by axis. Of two sites it is on the one that is lowest at a charge of 0, by 1.61 eV in PBEsol. Its other charges were started only there, and on another site its levels may differ.", "Aligned by the mean electrostatic potential, HSE06's valence-band top lies 0.74 eV below r²SCAN's, and its conduction-band bottom 0.33 eV above r²SCAN's, whose gap is 0.59 eV with the supercell's settings. These values leave out spin–orbit coupling, which hardly changes the ground state's gap. Unless it is said below, a deep level stays put while those edges move, so its depth changes by that edge's shift.", "The level (−1/−2) isn't settled: at a charge of −1, its hole might trap itself in so polar a crystal, and no distortion that would trap it was calculated. At a charge of 0 the hole has a wide orbital made of the band's own states, so that hole's energy is counted from the valence-band top, and moves with it from r²SCAN to HSE06.", "At a charge of 0, one Ag atom nearby moves 1.0 Å towards the site, and then has 4 O at 2.24 to 2.50 Å, while one other Ag atom moves 1.0 Å towards the site. At a charge of −2, one Ag atom nearby moves 1.0 Å towards the site, and then has 4 O at 2.25 to 2.54 Å, while one other Ag atom moves 1.0 Å towards the site.", "By these energies the crystal can't form from O₂ at 1000 K and 1 bar (−1.10 eV for O), so, of the growths that its competing phases allow, the one that needs the least of that gas is taken, whether or not it is the best. These energies put the crystal 23 meV per atom above its competing phases of other formulas, which is within the functional's error, so it is taken as level with them, which narrows the chemical potentials' range or fixes them.", "These further numbers aren't settled. A state at a charge of −1 isn't counted, since a carrier might trap itself more deeply. If it is counted, then by r²SCAN's own states, at +2, 0, −1 and −2, (−1/−2) lies 0.32 eV above the valence-band top. A carrier in a wide orbital is counted from its band edge there, and moves with it from r²SCAN to HSE06. The energy of so spread a hole depends on the cell. At its one k-point, the perfect crystal's highest filled level lies 0.14 eV below the valence-band top.", "These numbers aren't settled, and are only for information. With the Fermi level at the valence-band top, the formation energy came out at 3.20 eV at a charge of +2, 2.98 eV at 0 and 3.00 eV or less at −1. A bound isn't a run's energy, but that of the next charge with a weakly bound carrier added.", "With the Fermi level less than 0.03 eV below the conduction-band bottom its energy is below zero, so it would form until it had pushed the Fermi level back.", "The remaining notes are on the crystal's structure and ground state.", "Learned potentials relaxed some other structures of this formula and put them higher, and DFT didn't calculate them, so one may still be lower."], "on_the_method": {"known_error": "This sort of defect wasn't checked systematically, but donors' levels deeper than 0.1 eV were 0.4 eV from measured ones on average, and anion vacancies' 0.6 eV; formation energies were 0.5 eV off for Schottky and Frenkel pairs, nearly all in halides, and a like calculation of neutral oxygen vacancies was 0.8 eV off."}}, "run_times": {"this_property": ["Our DFT code, r²SCAN single point (8 atoms, 96 k-points): 9 s on 4 vCPUs (Intel Xeon Platinum 8488C).", "Our DFT code, HSE06 single point with band energies (8 atoms, 150 k-points, bands at 5 k-points): 88 s on 16 vCPUs (AMD EPYC).", "Our DFT code, r²SCAN single point with band energies (8 atoms, 192 k-points, bands at 4 k-points): 9 s on 4 vCPUs (Intel Xeon).", "Our DFT code, r²SCAN DFPT Γ-point phonons, permittivity and Born charges with their ground state (8 atoms, 200 k-points, further k-points of its own for the field's response): 5 s on one H100 GPU.", "pydefect, finite-size charge corrections, 15 runs: 2 to 3 s each on 4 vCPUs (AMD EPYC), summing to 35 s.", "Its runs, timed or not, include those on the perfect crystal, and any on an element, but not those behind its hull of competing phases."]}}